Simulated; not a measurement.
{"formula": "V3OF11", "space_group": "P1", "property": "electric field gradients and quadrupole couplings", "method": {"name": "r²SCAN+U+rVV10 (U = 1 eV on V)", "program": "dft", "known_error": "In our tests on 74 crystals, none a known magnet or with a U, 83 quadrupole couplings lay typically 10% from the measured ones, but small ones can be far off, and in four salts with nearly degenerate d orbitals Fe's Mössbauer splittings were mostly 1.6 to 3 times too large."}, "notes": ["The gradients are for atoms at rest. Vzz is the tensor's principal value of largest size. A coupling is the size of eQVzz/h, for the isotope's tabulated quadrupole moment Q (Stone, IAEA, INDC(NDS)-0833, 2021). A site's number counts its element's sites in the structure's order.", "The gradients are those of the magnetic state, whose order, uneven filling of the orbitals or slight distortion can give a site a gradient or an asymmetry that the structure's symmetry forbids. Where it makes a site's atoms differ, the largest is given. An NQR line leaves out the hyperfine field of that order, which would split it.", "The remaining notes are on the crystal's structure and ground state.", "In our tests on five chlorides and bromides, the gap in r²SCAN with a U was up to 1.5 eV too narrow. We have tested no fluoride, whose gap may be several eV too narrow.", "r²SCAN+U+rVV10 can choose the wrong magnetic order, or give one to a crystal that really has none.", "A U can give moments to a compound with one d electron that really has none, as it does the metal SrVO₃, and VO₂, whose ions really pair."], "caution": "Some of these results are doubtful; see the notes after them.", "structure": {"cell": {"a": 4.977, "b": 5.356, "c": 13.917, "alpha": 81.57, "beta": 89.7, "gamma": 89.9}, "sites": [["V", "1a", 0, 0, 0], ["V", "1a", 0.0044, 0.6664, 0.6677], ["V", "1a", 0.4887, 0.7451, 0.3386], ["V", "1a", 0.5002, 0.5, -0.0001], ["V", "1a", 0.5047, 0.1664, 0.6675], ["V", "1a", 0.9994, 0.2665, 0.3271], ["O", "1a", 0.1314, 0.3624, 0.2258], ["O", "1a", 0.3343, 0.4882, 0.3735], ["F", "1a", 0.1235, 0.0226, 0.8828], ["F", "1a", 0.1301, 0.6885, 0.551], ["F", "1a", 0.1968, 0.3539, 0.7023], ["F", "1a", 0.1923, 0.6877, 0.0346], ["F", "1a", 0.1764, -0.0183, 0.3735], ["F", "1a", 0.3068, 0.1876, 0.0347], ["F", "1a", 0.3111, 0.854, 0.7024], ["F", "1a", 0.3798, 0.5225, 0.8828], ["F", "1a", 0.3825, 0.1859, 0.5508], ["F", "1a", 0.3551, 0.8513, 0.2251], ["F", "1a", 0.6249, 0.1436, 0.7849], ["F", "1a", 0.6208, 0.4784, 0.1172], ["F", "1a", 0.6189, 0.828, 0.4448], ["F", "1a", 0.6977, 0.4791, 0.6331], ["F", "1a", 0.6933, 0.8127, 0.966], ["F", "1a", 0.6983, 0.1312, 0.2931], ["F", "1a", 0.7914, 0.633, 0.2903], ["F", "1a", 0.8079, 0.313, 0.9655], ["F", "1a", 0.8123, 0.9793, 0.6325], ["F", "1a", 0.8809, 0.6456, 0.785], ["F", "1a", 0.8763, 0.9805, 0.1172], ["F", "1a", 0.8883, 0.3562, 0.4395]], "relaxed_in": "r²SCAN+U+rVV10 (U = 1 eV on V)", "starting_structure": "a calculated one from the Materials Project"}, "values": {"sites": {"V1": {"Vzz_1e21_V_per_m2": -4.09, "asymmetry": 0.06, "Vzz_axis": "towards a neighbouring F", "isotope": "51V", "quadrupole_coupling_size_MHz": 5.14, "highest_NQR_line_MHz": 1.1}, "V2": {"Vzz_1e21_V_per_m2": -4.13, "asymmetry": 0.05, "Vzz_axis": "towards a neighbouring F", "isotope": "51V", "quadrupole_coupling_size_MHz": 5.19, "highest_NQR_line_MHz": 1.11}, "V3": {"Vzz_1e21_V_per_m2": 8.95, "asymmetry": 0.75, "Vzz_axis": "at 88° to its shortest bond (to O)", "isotope": "51V", "quadrupole_coupling_size_MHz": 11.2, "highest_NQR_line_MHz": 2.27}, "V4": {"Vzz_1e21_V_per_m2": -4.08, "asymmetry": 0.05, "Vzz_axis": "towards a neighbouring F", "isotope": "51V", "quadrupole_coupling_size_MHz": 5.12, "highest_NQR_line_MHz": 1.1}, "V5": {"Vzz_1e21_V_per_m2": -4.15, "asymmetry": 0.05, "Vzz_axis": "towards a neighbouring F", "isotope": "51V", "quadrupole_coupling_size_MHz": 5.22, "highest_NQR_line_MHz": 1.12}, "V6": {"Vzz_1e21_V_per_m2": -19.4, "asymmetry": 0.11, "Vzz_axis": "towards a neighbouring O", "isotope": "51V", "quadrupole_coupling_size_MHz": 24.4, "highest_NQR_line_MHz": 5.23}, "O1": {"Vzz_1e21_V_per_m2": -5.68, "asymmetry": 0.18, "isotope": "17O", "quadrupole_coupling_size_MHz": 3.52, "highest_NQR_line_MHz": 1.05}, "O2": {"Vzz_1e21_V_per_m2": -3.38, "asymmetry": 0.61, "isotope": "17O", "quadrupole_coupling_size_MHz": 2.09, "highest_NQR_line_MHz": 0.591}, "F1": {"Vzz_1e21_V_per_m2": 2.52, "asymmetry": 0.1}, "F2": {"Vzz_1e21_V_per_m2": 2.56, "asymmetry": 0.16}, "F3": {"Vzz_1e21_V_per_m2": 12.5, "asymmetry": 0.23}, "F4": {"Vzz_1e21_V_per_m2": 12.4, "asymmetry": 0.23}, "F5": {"Vzz_1e21_V_per_m2": 10.9, "asymmetry": 0.29}, "F6": {"Vzz_1e21_V_per_m2": 12.4, "asymmetry": 0.23}, "F7": {"Vzz_1e21_V_per_m2": 12.6, "asymmetry": 0.22}, "F8": {"Vzz_1e21_V_per_m2": 2.52, "asymmetry": 0.15}, "F9": {"Vzz_1e21_V_per_m2": 2.5, "asymmetry": 0.16}, "F10": {"Vzz_1e21_V_per_m2": 8.02, "asymmetry": 0.43}, "F11": {"Vzz_1e21_V_per_m2": 2.56, "asymmetry": 0.11}, "F12": {"Vzz_1e21_V_per_m2": 2.57, "asymmetry": 0.08}, "F13": {"Vzz_1e21_V_per_m2": 8.26, "asymmetry": 0.74}, "F14": {"Vzz_1e21_V_per_m2": 12.4, "asymmetry": 0.24}, "F15": {"Vzz_1e21_V_per_m2": 12.5, "asymmetry": 0.22}, "F16": {"Vzz_1e21_V_per_m2": 9.32, "asymmetry": 0.93}, "F17": {"Vzz_1e21_V_per_m2": 10.0, "asymmetry": 0.22}, "F18": {"Vzz_1e21_V_per_m2": 12.5, "asymmetry": 0.22}, "F19": {"Vzz_1e21_V_per_m2": 12.4, "asymmetry": 0.24}, "F20": {"Vzz_1e21_V_per_m2": 2.54, "asymmetry": 0.14}, "F21": {"Vzz_1e21_V_per_m2": 2.53, "asymmetry": 0.07}, "F22": {"Vzz_1e21_V_per_m2": 7.94, "asymmetry": 0.46}}}, "ground_state": {"method": "r²SCAN+U+rVV10", "program": "dft", "energy_above_hull_meV_per_atom": 29, "magnetic_order": "ferrimagnetic"}, "notes_on_the_results": {"notes": ["By Löwdin's projections, V3's d orbitals hold 3.04 electrons, and dxy + dx²−y² − (dxz + dyz)/2 − dz² is +0.25, with z along the axis of Vzz; V5's d orbitals hold 2.93 electrons, and dxy + dx²−y² − (dxz + dyz)/2 − dz² is +0.46, with z along the axis of Vzz; V6's d orbitals hold 3.05 electrons, and dxy + dx²−y² − (dxz + dyz)/2 − dz² is −0.64, with z along the axis of Vzz. These counts move charge from anions to cations, so they compare only between sites with like neighbours, and to about 0.03 electron. A positive imbalance makes Vzz more positive, but uneven p orbitals, which aren't counted, often outweigh it.", "Where the asymmetry is near 1, Vzz's sign and axis say little.", "The remaining notes are on the crystal's structure and ground state.", "The crystal's relaxation moved far from the starting structure.", "Started from a learned potential's guess instead, DFT relaxes the crystal into another form, with space group P1 and 12.75 Å³ per atom, which is 15 meV per atom lower.", "Another structure of this formula, one from the Materials Project in space group Pc, lies 27 meV per atom below the crystal.", "Its opposed V moments are equal, as in an antiferromagnet, and it counts as ferrimagnetic only because no symmetry relates their sites.", "The electrons with a U may settle in several states, and this is the lowest that a search found in this cell."]}, "run_times": {"this_property": ["r²SCAN+U+rVV10 single point with electric field gradients (30 atoms, 112 k-points, spin-polarised): 3.0 min on 16 vCPUs (Intel Xeon).", "r²SCAN+U+rVV10 single point (30 atoms, 112 k-points, spin-polarised): 4.0 min on 16 vCPUs (Intel Xeon).", "Together these used 1.8 vCPU-hours."]}}